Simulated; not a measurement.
{"formula": "SrMnF5", "space_group": "C2/c", "property": "orbital make-up of the electronic states", "method": {"name": "r²SCAN+U (U = 1.7 eV on Mn), with Löwdin's projections of the states", "program": "our DFT code", "known_error": "In our tests on eleven compounds of Cr to Ni, VASP's U, which acts on other orbitals than our DFT code's, gave the d states 1 to 9 points more of the valence edge, in one made the lowest empty state another band's, and moved the d states' centre up by up to 0.4 eV and the anion's p down by up to 0.6 in the five where those were compared, while another choice of orbitals often changes a share by 10 to 60% of itself."}, "notes": ["Our DFT code projects the states on free atoms' orbitals, made orthogonal by Löwdin's method, and our own script averages over energy, so counts and shares are approximate.", "A shell's centre is the mean energy of the middle 80% of its filled states, over all its element's atoms, and its marks are the means around their 10% and 90% points. Its count includes its share of the bonds, so a formally empty shell has one too.", "What a shell has below the lowest energy that is counted, as in the 2s bands of N, O and F, is left out, so its count can be short.", "Energies are from the valence-band top, and states are counted down to −12 eV. A shell may have gaps between its marks, so its centre is a mean and needn't be a level. Weight in a distant band can pull a mark far out, and the centre too.", "The U lowers the filled states of the shell that it acts on and raises the empty ones, so these figures depend on its size.", "The shares of the highest filled and the lowest empty state are means over any states that are degenerate with them. Those within 0.3 eV can differ, since a flatter band nearby can outweigh that state.", "The rest of the states lies in shells that aren't named, such as most elements' outer s, or in no orbital, as between the atoms. Most metals' empty p shells aren't projected on, so their neighbours' counts and shares take in part of that weight.", "The empty d shell of Sr is projected on for the shares, and not for the counts.", "The d shell of Sr is wide enough to take in part of the neighbours' states, so its weight in the filled states can be too high.", "The remaining notes are on the crystal's structure and ground state.", "In our tests on five chlorides and bromides, the gap in r²SCAN with a U was up to 1.5 eV too narrow. We have tested no fluoride, whose gap may be several eV too narrow.", "r²SCAN+U can choose the wrong magnetic order, or give one to a crystal that really has none."], "caution": "The crystal's structure or ground state is in some doubt; see the notes after the results.", "structure": {"cell": {"a": 6.249, "b": 8.725, "c": 7.459, "beta": 100.32}, "sites": [["Sr", "4e", 0, 0.3832, 0.25], ["Mn", "4a", 0, 0, 0], ["F", "4e", 0, 0.1064, 0.25], ["F", "8f", 0.1128, 0.1778, 0.6062], ["F", "8f", 0.2048, 0.4382, 0.995]], "relaxed_in": "r²SCAN+U (U = 1.7 eV on Mn)", "starting_structure": "a calculated one from the Alexandria database"}, "values": {"filled_shells": {"Mn 3d": {"electrons_per_atom": 4.8, "centre_eV": -3.48, "lower_mark_eV": -5.6, "upper_mark_eV": -0.6}, "F 2p": {"electrons_per_atom": 5.7, "centre_eV": -3.57, "lower_mark_eV": -5.2, "upper_mark_eV": -2.2}}, "shares_within_0.3_eV_of_the_valence_band_top_percent": {"Mn 3d": 56, "F 2p": 40, "Sr 4d": 1, "the rest": 3}, "shares_within_0.3_eV_of_the_conduction_band_bottom_percent": {"Mn 3d": 63, "F 2p": 32, "Sr 4d": 1, "the rest": 4}, "shares_of_the_highest_filled_state_percent": {"Mn 3d": 54, "F 2p": 42, "the rest": 3}, "shares_of_the_lowest_empty_state_percent": {"Mn 3d": 64, "F 2p": 29, "Sr 4d": 2, "the rest": 5}}, "ground_state": {"method": "r²SCAN+U", "program": "our DFT code", "energy_above_hull_meV_per_atom": 10, "magnetic_order": "antiferromagnetic"}, "notes_on_the_results": {"notes": ["The remaining notes are on the crystal's structure and ground state.", "The crystal lies 10 meV per atom above another structure of this formula, one built by analogy with a form of CaMnF₅, in space group C2/c too but with its atoms arranged differently.", "The electrons with a U may settle in several states, and this is the lowest that a search found in this cell."]}, "run_times": {"this_property": ["Our DFT code, r²SCAN+U single point with density of states, 2 runs (14 atoms, 100 k-points, 968-point k-mesh for the density of states, spin-polarised): 85 s to 2.0 min each on 16 vCPUs (AMD EPYC).", "Of these, the runs added for the analysis of the shells (methods run: r²SCAN+U) used 32 vCPU-minutes.", "Of these, the runs added for the analysis of the band edges (methods run: r²SCAN+U) used 23 vCPU-minutes.", "A calculation may also rest on runs that weren't added for it."]}}